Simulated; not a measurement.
{"formula": "CsNpVCl6", "space_group": "P312", "property": "Mössbauer parameters", "of": {"nucleus": "237Np"}, "method": {"name": "r²SCAN", "program": "dft", "known_error": "In our tests its isomer shifts missed 6 measured ones by 6 mm/s on average, of a range of 92."}, "notes": ["The parameters are for atoms at rest. They are calculated with harder PAW data than usual. Velocities are for the γ ray of 59.54 keV. They are calculated without the U, on the structure and in the magnetic order that r²SCAN+U gave. The coupling is eQVzz, for the ground level's tabulated quadrupole moment Q of +3886 mb (Stone, IAEA, INDC(NDS)-0833, 2021).", "The isomer shift is against NpAl₂, from the density at the nucleus by a straight line that is fitted to the measured shifts of 6 sites. So few sites, of which only one is in a metal, make the known error itself unsure. The one of Np(VI) was missed by 16 mm/s when it was left out of the fit. We haven't compared this nucleus's calculated couplings with measured ones.", "Spin–orbit coupling is left out, which can move the gradients at and beside Np. In our tests it moved some heavy elements' by next to nothing, and Bi's in Bi₂Se₃ by over half.", "The gradients are those of the magnetic state, whose order, uneven filling of the orbitals or slight distortion can give a site a gradient or an asymmetry that the structure's symmetry forbids.", "The remaining notes are on the crystal's structure and ground state.", "The ground state's moments on neptunium are the spins alone, without the orbital moments that spin–orbit coupling brings. The real moments on neptunium, and their order, may be quite different, or they may vanish.", "In our tests on five chlorides and bromides, the gap in r²SCAN with a U was up to 1.5 eV too narrow.", "r²SCAN+U can choose the wrong magnetic order, or give one to a crystal that really has none."], "caution": "The crystal's structure or ground state is in some doubt; see the notes after the results.", "structure": {"cell": {"a": 6.802, "c": 7.907}, "sites": [["Cs", "1a", 0, 0, 0], ["Np", "1d", "1/3", "2/3", 0.5], ["V", "1f", "2/3", "1/3", 0.5], ["Cl", "6l", 0.3791, 0.0267, 0.3092]], "relaxed_in": "r²SCAN+U (U = 1 eV on Np and 1 eV on V)", "starting_structure": "a calculated one from the Alexandria database"}, "values": {"sites": {"Np": {"isomer_shift_mm_per_s": 29, "quadrupole_coupling_mm_per_s": null}}}, "ground_state": {"method": "r²SCAN+U", "program": "dft", "energy_above_hull_meV_per_atom": 68, "magnetic_order": "ferromagnetic", "kind_of_order_is_decided_in_this_method": false}, "notes_on_the_results": {"notes": ["At Np the calculation gives a quadrupole coupling eQVzz of +7.88 mm/s, from Vzz = +4.03 along c and η = 0, with Vzz in 10²¹ V/m².", "No quadrupole coupling is given as a value, since the f shell may be partly filled, and this calculation can't be relied on for which of its orbitals are filled.", "No hyperfine field is given, since at Np it usually comes mostly from the 5f electrons' orbital moment, which needs spin–orbit coupling.", "The remaining notes are on the crystal's structure and ground state.", "The magnetic order is undecided, since the lowest states are too close to rank with confidence.", "The electrons with a U may settle in several states, and this is the lowest that a search found in this cell."]}, "run_times": {"this_property": ["r²SCAN single point, 2 runs (9 atoms, spin-polarised): 45 s (48 k-points) and 45 s (150 k-points) on 4 vCPUs (Intel Xeon).", "r²SCAN single point with electric field gradients (9 atoms, 150 k-points, spin-polarised, 800 eV cutoff): 3.5 min on 4 vCPUs (Intel Xeon).", "Together these used 20 vCPU-minutes."]}}